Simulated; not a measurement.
{"formula": "LaPd4CuSb2", "space_group": "R-3m", "property": "relaxed structure and formation energy", "method": {"name": "r²SCAN", "program": "dft", "known_error": "On compounds other than oxides and halides in our tests, it missed measured formation enthalpies by 0.06 eV per atom and volumes by 1.6% on average. Its competing phases and elements may have used any of our builds. Put on one zero, their energies agreed within 0.13 meV per atom in nine of ten, but about one magnetic run in fifty ended in another state."}, "notes": ["A learned potential took the relaxation's first steps, and DFT finished it. No distortion of lower symmetry was looked for, except any that an order of spins or orbitals brings, so the crystal may be unstable against one.", "The values with spin–orbit coupling rest on a further run, with no atom moved. All the others leave it out.", "The hull is built from a list of measured and predicted phases of these elements, in the same method. Most of those were relaxed by a learned potential and then loosely by DFT, which in a few left the potential's cell as it was.", "In our tests the cohesive energies of 22 transition metals missed by 0.4 eV per atom on average, and a compound carries its elements' errors in proportion.", "The states at the Fermi level are averaged over about 0.1 eV.", "A label such as Pd1 counts that element's sites, in the structure's order.", "Our list of phases has no other structure of this formula, so none was compared."], "values": {"formation_energy_eV_per_atom": -0.606, "energy_above_hull_meV_per_atom": 100, "cohesive_energy_eV_per_atom": 4.27, "band_gap_eV": 0.0, "states_at_fermi_level_per_eV_per_atom": 0.48, "unenhanced_sommerfeld_coefficient_mJ_per_K2_per_mol_of_atoms": 1.12, "density_g_per_cm3": 9.41, "volume_Å3_per_atom": 19.23, "magnetic_order": "none", "formation_energy_with_spin_orbit_eV_per_atom": -0.6, "band_gap_with_spin_orbit_eV": 0.0, "states_at_fermi_level_with_spin_orbit_per_eV_per_atom": 0.48, "dimensions_of_bonding": 3, "is_polar": false, "nearest_neighbours_Å": {"Pd–Cu": 2.54, "Pd–Sb": 2.63, "La–Pd": 3.21}, "neighbours": {"La": "6 Pd at 3.21 Å and 6 Sb at 3.55 Å", "Pd1": "3 Cu at 2.68 Å, 4 Sb (1 at 2.74 and 3 at 2.88 Å) and 6 Pd (3 at 2.96 and 3 at 3.15 Å)", "Pd2": "1 Cu at 2.54 Å, 3 Sb at 2.63 Å, 3 Pd at 3.15 Å and 3 La at 3.21 Å", "Cu": "8 Pd (2 at 2.54 and 6 at 2.68 Å) [cube]", "Sb": "7 Pd (3 at 2.63, 1 at 2.74 and 3 at 2.88 Å), 3 Cu at 3.27 Å and 3 La at 3.55 Å"}, "lowest_mixture_of_other_formulas": [{"formula": "LaPd3Sb2", "space_group": "C2/m", "share_of_atoms": 0.574, "formation_energy_eV_per_atom": -0.881, "structure_is_from": "Alexandria"}, {"formula": "La2Pd9Sb3", "space_group": "Cmcm", "share_of_atoms": 0.206, "formation_energy_eV_per_atom": -0.771, "structure_is_by_analogy": true}, {"formula": "PdCu3", "space_group": "P4/mmm", "share_of_atoms": 0.167, "formation_energy_eV_per_atom": -0.102, "structure_is_from": "the Materials Project"}, {"formula": "Pd8Sb3", "space_group": "R-3c", "share_of_atoms": 0.054, "formation_energy_eV_per_atom": -0.45, "structure_is_from": "the Materials Project"}], "energy_above_that_mixture_meV_per_atom": 100}, "structure": {"cell": {"a": 4.468, "c": 26.694}, "sites": [["La", "3a", 0, 0, 0], ["Pd", "6c", 0, 0, 0.1393], ["Pd", "6c", 0, 0, 0.4048], ["Cu", "3b", 0, 0, 0.5], ["Sb", "6c", 0, 0, 0.242]], "relaxed_in": "r²SCAN", "before_relaxation": {"source": "a calculated one from the Alexandria database", "space_group": "R-3m", "cell": {"a": 4.521, "c": 26.495}, "sites": [["La", "3a", 0, 0, 0], ["Pd", "6c", 0, 0, 0.1384], ["Pd", "6c", 0, 0, 0.4027], ["Cu", "3b", 0, 0, 0.5], ["Sb", "6c", 0, 0, 0.2423]]}}, "notes_on_the_results": {"notes": ["The formation energy is relative to double hcp La, fcc Pd (ferromagnetic in r²SCAN, unlike the real metal; the moments lower that metal by about 10 meV per Pd atom), fcc Cu and rhombohedral Sb.", "No lower state came from starting with parallel spins."]}, "run_times": {"relaxation_and_ground_state": ["The learned potential PET-MAD, first guess at the structure, which DFT may not use (8 atoms): 11 s on 4 vCPUs (AMD EPYC).", "r²SCAN single point, 5 runs (8 atoms): from 7 s (256 k-points, light settings) to 18 s (256 k-points, spin-polarised, light settings) on 4 vCPUs, summing to 62 s.", "r²SCAN relaxation (8 atoms, 338 k-points, 7 steps): 9 s on 16 vCPUs (Intel Xeon).", "r²SCAN single point with band energies (8 atoms, 392 k-points, bands at 156 k-points): 11 s on 16 vCPUs (Intel Xeon).", "r²SCAN single point with density of states (8 atoms, 196 k-points, 1,568-point k-mesh for the density of states): 11 s on 16 vCPUs (Intel Xeon).", "r²SCAN+SOC single point with density of states (8 atoms, 196 k-points, 1,568-point k-mesh for the density of states): 15 s on 16 vCPUs (AMD EPYC).", "Together these used 17 vCPU-minutes."]}}